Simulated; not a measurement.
{"series": "Capture at the (-1/-2) level of In_Ga in wurtzite GaN, alone and with a neighbouring defect", "what_changes": "the neighbour", "about": "These values are gathered from the members' own records, and the series may have further members that aren't given here. A pair of members is compared in the methods that have both. The methods disagree on it if two put it in opposite orders, each by more than any stated margin, and it's otherwise too close to tell if one is within that margin. Signs are counted likewise. A percentage is null where the mean size is within the margin. Agreement between methods doesn't show that they're right.", "quantities": [{"quantity": "the level above the valence band, in eV", "methods_and_checks": ["DFT, in supercells of 120 to 224 sites, with the screened hybrid HSE06, r²SCAN with 1/ε∞ of exact exchange (DD-r²SCAN), the middle-range hybrid HISS and plain r²SCAN. Each has its own band edges and its own curves, along the line between the two charges' minima. A small v is a vacancy. HSE06's levels passed their lab check, missing 55 measured ones, mostly in Si, Ge and GaN, by 0.13 eV on average (10% of the gap), while HISS's and r²SCAN's failed it. HSE06's differences within a host missed by 0.14 eV, nearly their own mean size, its only three in oxides were about 0.4 eV too shallow, and no gate oxide or silicon nitride was checked."], "members": [{"member": "In_Ga–v_Ga", "note": "Its own record has further notes.", "HSE06": 1.87, "DD-r²SCAN": 2.16, "HISS": 2.3, "r²SCAN": 1.4}, {"member": "In_Ga–Li_Ga", "note": "Its own record has further notes.", "HSE06": 1.19, "DD-r²SCAN": 1.47, "HISS": 1.6, "r²SCAN": 0.75}], "agreement": {"margin": 0.03, "all methods": {"on_each_member's_sign": {"agree": 2, "disagree": 0}, "on_each_pair's_order": {"agree": 1, "disagree": 0}}, "DD-r²SCAN against HSE06": {"on_each_member's_sign": {"agree": 2, "disagree": 0}, "on_each_pair's_order": {"agree": 1, "disagree": 0}, "mean_difference": 0.285, "mean_absolute_difference_as_percent_of_the_mean_size": 18.6, "mean_absolute_difference_in_changes_between_members_as_percent_of_their_mean_size": 1.5}, "HISS against HSE06": {"on_each_member's_sign": {"agree": 2, "disagree": 0}, "on_each_pair's_order": {"agree": 1, "disagree": 0}, "mean_difference": 0.42, "mean_absolute_difference_as_percent_of_the_mean_size": 27.5, "mean_absolute_difference_in_changes_between_members_as_percent_of_their_mean_size": 2.9}, "r²SCAN against HSE06": {"on_each_member's_sign": {"agree": 2, "disagree": 0}, "on_each_pair's_order": {"agree": 1, "disagree": 0}, "mean_difference": -0.455, "mean_absolute_difference_as_percent_of_the_mean_size": 29.7, "mean_absolute_difference_in_changes_between_members_as_percent_of_their_mean_size": 4.4}}}, {"quantity": "the mean of the two charges' relaxation energies, in eV", "methods_and_checks": ["DFT, in supercells of 120 to 224 sites, with the screened hybrid HSE06, r²SCAN with 1/ε∞ of exact exchange (DD-r²SCAN), the middle-range hybrid HISS and plain r²SCAN. Each has its own band edges and its own curves, along the line between the two charges' minima. A small v is a vacancy. These missed their lab check: 20 in HSE06, mostly in GaN, were too large by 0.17 eV on average (53% of their mean), as an offset and not a factor, though changes within a host were good to 28%."], "members": [{"member": "In_Ga–v_Ga", "note": "Its own record has further notes.", "HSE06": 0.55, "DD-r²SCAN": 0.61}, {"member": "In_Ga–Li_Ga", "note": "Its own record has further notes.", "HSE06": 0.65, "HISS": 0.85, "r²SCAN": 0.39}]}, {"quantity": "the classical barrier to capturing an electron, in eV, where the level is in the gap and the curves give one under 2.5", "methods_and_checks": ["DFT, in supercells of 120 to 224 sites, with the screened hybrid HSE06, r²SCAN with 1/ε∞ of exact exchange (DD-r²SCAN), the middle-range hybrid HISS and plain r²SCAN. Each has its own band edges and its own curves, along the line between the two charges' minima. A small v is a vacancy. These missed their lab check: half of 16 in HSE06 were 0.12 to 2.3 eV where the measured activation energy is under 0.09, so a high one doesn't show that the real capture is slow."], "members": [{"member": "In_Ga–v_Ga", "note": "Its own record has further notes. HSE06's, DD-r²SCAN's and HISS's rest on an extended curve. In r²SCAN the carrier moves to other atoms on the way to the conduction band, and the curves follow it."}, {"member": "In_Ga–Li_Ga", "note": "Its own record has further notes."}]}, {"quantity": "the classical barrier to capturing a hole, in eV, where the level is in the gap and the curves give one under 2.5", "methods_and_checks": ["DFT, in supercells of 120 to 224 sites, with the screened hybrid HSE06, r²SCAN with 1/ε∞ of exact exchange (DD-r²SCAN), the middle-range hybrid HISS and plain r²SCAN. Each has its own band edges and its own curves, along the line between the two charges' minima. A small v is a vacancy. These missed their lab check: half of 16 in HSE06 were 0.12 to 2.3 eV where the measured activation energy is under 0.09, so a high one doesn't show that the real capture is slow."], "members": [{"member": "In_Ga–v_Ga", "note": "Its own record has further notes. HSE06's, DD-r²SCAN's, HISS's and r²SCAN's rest on an extended curve."}, {"member": "In_Ga–Li_Ga", "note": "Its own record has further notes. HSE06's is 0.1 to 0.4, by where the extension begins. HISS's and r²SCAN's rest on an extended curve. In HSE06 the range of the hole's barrier includes an extension from a point at which two orbitals seem to mix, which tends to be too high."}]}]}